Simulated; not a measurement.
{"formula": "La3As2O7Cl", "space_group": "P4_2/mnm", "property": "refractive index and optical absorption", "method": {"name": "r²SCAN by independent particles, moved to HSE06's gap, without excitons, local fields, phonons or spin–orbit coupling", "program": "dft", "known_error": "In our tests on 54 crystals with direct gaps over 1.2 eV, it missed the refractive index measured below the gap by 3% on average, while Abbe numbers were about a quarter too high, and absorption near the edge was often only half the measured."}, "notes": ["r²SCAN misplaces the f levels of La, so the transitions from or to them are unreliable.", "The remaining notes are on the crystal's structure and ground state.", "The gap in r²SCAN is typically 20 to 30% too narrow, by our tests."], "structure": {"cell": {"a": 13.055, "c": 5.583}, "sites": [["La", "4f", 0.2326, 0.2326, 0], ["La", "8i", 0.051, 0.6369, 0], ["As", "8i", 0.2894, 0.5213, 0], ["O", "4d", 0, 0.5, 0.25], ["O", "8i", 0.2079, 0.4142, 0], ["O", "16k", 0.0862, 0.2769, 0.2633], ["Cl", "4g", 0.1674, 0.8326, 0]], "relaxed_in": "r²SCAN", "starting_structure": "a calculated one from the Materials Project"}, "values": {"refractive_index_at_long_wavelengths": 1.9, "electronic_permittivity": 3.61, "refractive_index_at_589_nm": 1.94, "birefringence_at_long_wavelengths": 0.003, "birefringence_at_589_nm": 0.004, "abbe_number": 34, "onset_of_direct_absorption_at_1_per_μm_eV": 4.81, "onset_above_band_gap_eV": 0.47, "onset_of_direct_absorption_at_10_per_μm_eV": 5.04, "direct_absorption_at_589_nm_per_μm": 0, "efficiency_of_an_ideal_solar_cell_0.5_μm_thick_by_direct_absorption_percent": 0.0}, "ground_state": {"method": "r²SCAN", "program": "dft", "energy_above_hull_meV_per_atom": 0, "magnetic_order": "none"}, "notes_on_the_results": {"notes": ["Every transition is moved up by 0.77 eV, which makes the least direct gap 4.34 eV, as in HSE06. That is also its band gap.", "The transition across r²SCAN's least direct gap, at Γ, is forbidden or nearly so: its Kane energy 2|p|²/m is under 0.01 eV. The first transition at that point whose mean Kane energy is 1 eV or more lies 0.52 eV higher.", "Direct absorption that is under 1 per μm, but can still matter in a thick piece, begins at the least direct gap of 4.34 eV.", "Some polarisation reaches 1 per μm at 4.80 eV, and at 5.08 eV all of them do, a spread of 0.28 eV. By axis, it is first reached at 4.80 eV across c and 5.08 eV along c.", "Up to 11 eV, the mean ε₂, smoothed by 0.1 eV, has peaks of 1.1 at 5.2 eV, 3.7 at 6.9 eV, 4.7 at 8.2 eV and 5.3 at 9.6 eV.", "The onsets share the error of HSE06's gap. In our tests on crystals other than halides to which it gave 4 to 6 eV, HSE06 missed 14 measured band gaps by 0.4 eV on average, nearly always too narrow, and 28 edges of absorption by as much, either way."]}, "run_times": {"this_property": ["HSE06 single point with band energies (52 atoms, 6 k-points, bands at 4 k-points): 43 s on 32 vCPUs (AMD EPYC).", "r²SCAN single point with independent-particle optics (52 atoms, 24 k-points, 12-point k-mesh for the optics, 554 bands, k·p interpolation between the k-points): 2.1 min on 16 vCPUs (AMD EPYC).", "r²SCAN single point with independent-particle optics (52 atoms, 24 k-points, 1 k-point for the optics, 244 empty bands): 56 s on 16 vCPUs (AMD EPYC).", "Together these used 71 vCPU-minutes."]}}